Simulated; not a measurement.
{"formula": "OsBr2Cl8", "space_group": "C2/m", "property": "magnetic ground state among collinear orders", "method": {"name": "r²SCAN+rVV10", "program": "dft", "known_error": "On oxides and halides that come out as metals without a U in our tests, it told rightly whether a magnet has a net moment or is an antiferromagnet in 25 of 44, and gave moments to 32 of 38 that have no magnetic order. Its competing phases and elements may have used any of our builds. Put on one zero, their energies agreed within 0.13 meV per atom in nine of ten, but about one magnetic run in fifty ended in another state."}, "notes": ["The moments are spins alone, and a site's is that within a sphere whose radius is about 0.4 of its atom's shortest bond. That holds only a third to three quarters of a 4d or 5d ion's spin.", "A label such as Cl3 counts that element's sites, in the structure's order.", "The values with spin–orbit coupling rest on a further run, with no atom moved and the spins started along c. All the others leave it out.", "Without a U, r²SCAN+rVV10 can turn an insulating oxide or halide with moments into a metal.", "The magnetic orders were compared without spin–orbit coupling, which is strong on Os, and can change which is lowest.", "r²SCAN+rVV10 can give a metal moments that are too large, or that the real one lacks, and can choose the wrong order."], "caution": "Some of these results are doubtful; see the notes after them.", "structure": {"cell": {"a": 15.412, "b": 6.811, "c": 6.172, "beta": 110.09}, "sites": [["Os", "2a", 0, 0, 0], ["Br", "4i", 0.2621, 0, 0.4776], ["Cl", "4i", 0.084, 0, 0.3946], ["Cl", "4i", 0.4124, 0, 0.5693], ["Cl", "8j", 0.0954, 0.2352, 0.9429]], "relaxed_in": "r²SCAN+rVV10", "starting_structure": "a calculated one from the Alexandria database"}, "values": {"magnetic_order": "antiferromagnetic", "kind_of_order_is_decided_in_this_method": true, "net_moment_μB_per_formula_unit": 0.0, "site_moments_μB": {"Os": [1.42, -1.42], "Br": [0.05, -0.05], "Cl3": [0.14, -0.14]}, "with_spin_orbit": {"sizes_of_spin_moments_μB": {"Os": 1.35}}, "without_it_on_the_same_k_points": {"sizes_of_spin_moments_μB": {"Os": 1.42}}, "list_of_orders": [{"order": "the ground state's order (spins opposed in all of the Os–Os pairs at 6.16 Å, all at 6.85 Å and half at 8.44 Å)", "energy_meV_per_magnetic_atom": -17.4}, {"order": "spins opposed in none of the Os–Os pairs at 6.16 Å, all at 6.85 Å and half at 8.44 Å", "energy_meV_per_magnetic_atom": -13.0}, {"order": "parallel spins", "energy_meV_per_magnetic_atom": 0}, {"order": "spins opposed in all of the Os–Os pairs at 6.16 Å, none at 6.85 Å and all at 8.44 Å", "energy_meV_per_magnetic_atom": 0.9}]}, "ground_state": {"method": "r²SCAN+rVV10", "program": "dft", "energy_above_hull_meV_per_atom": 30}, "notes_on_the_results": {"notes": ["By their coarse meshes of k-points, the list's energies can be several meV off.", "Spins are opposed in all of the Os–Os pairs at 6.17 Å and in all at 6.81 Å. The spins form alternating (1 1 −1) layers, 4.6 Å apart. With its spins parallel, the net moment is 2.33 μB per formula unit, which counts the spin outside the spheres too.", "This is the lowest state found from 11 collinear starts. The list's distances and energies, per Os, are from rougher runs with fewer k-points, on the structure relaxed from parallel spins. With the two compared states relaxed and with the full k-points, this state lies 15.9 meV per Os below parallel spins. The list leaves out further states, from +3.3 up.", "In its magnetic order, a distortion shifts atoms by up to 0.01 Å, which is averaged out in the structure that is given.", "The ground state's Fermi level lies about 0.3 eV below a gap of about 0.6 eV, with 2 holes between them for every 22 atoms. The crystal's molecules are separate and have unpaired electrons, so the run could miss a gap that needs those to stay on their own molecules, or the molecules to distort or pair up."]}}